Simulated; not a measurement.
{"formula": "V3O5", "space_group": "P-1", "property": "orbital make-up of the electronic states", "method": {"name": "r²SCAN+U (U = 1 eV on V), with Löwdin's projections of the states", "program": "our DFT code", "known_error": "In our tests on eleven compounds of Cr to Ni, VASP's U, which acts on other orbitals than our DFT code's, gave the d states 1 to 9 points more of the valence edge, in one made the lowest empty state another band's, and moved the d states' centre up by up to 0.4 eV and the anion's p down by up to 0.6 in the five where those were compared, while another choice of orbitals often changes a share by 10 to 60% of itself."}, "notes": ["Our DFT code projects the states on free atoms' orbitals, made orthogonal by Löwdin's method, and our own script averages over energy, so counts and shares are approximate.", "A shell's centre is the mean energy of the middle 80% of its filled states, over all its element's atoms, and its marks are the means around their 10% and 90% points. Its count includes its share of the bonds, so a formally empty shell has one too.", "What a shell has below the lowest energy that is counted, as in the 2s bands of N, O and F, is left out, so its count can be short.", "Energies are from the valence-band top, and states are counted down to −12 eV. A shell may have gaps between its marks, so its centre is a mean and needn't be a level. Weight in a distant band can pull a mark far out, and the centre too.", "The U lowers the filled states of the shell that it acts on and raises the empty ones, so these figures depend on its size.", "The shares of the highest filled and the lowest empty state are means over any states that are degenerate with them. Those within 0.3 eV can differ, since a flatter band nearby can outweigh that state.", "The rest of the states lies in shells that aren't named, such as most elements' outer s, or in no orbital, as between the atoms. Most metals' empty p shells aren't projected on, so their neighbours' counts and shares take in part of that weight.", "The remaining notes are on the crystal's structure and ground state.", "In our tests on oxides, the gap in r²SCAN with a U missed measured ones by 0.5 eV on average, and was about as often too wide as too narrow.", "r²SCAN+U can choose the wrong magnetic order, or give one to a crystal that really has none.", "With a U, an order of the d orbitals can distort a crystal far more than it really does."], "caution": "The crystal's structure or ground state is in some doubt; see the notes after the results.", "structure": {"cell": {"a": 5.085, "b": 5.62, "c": 6.948, "alpha": 108.93, "beta": 90.8, "gamma": 116.69}, "sites": [["V", "1a", 0, 0, 0], ["V", "1b", 0, 0, 0.5], ["V", "2i", 0.3617, 0.7329, 0.2758], ["V", "2i", 0.3722, 0.7381, 0.7768], ["O", "2i", 0.0502, 0.3956, 0.1647], ["O", "2i", 0.1926, 0.9921, 0.2485], ["O", "2i", 0.2673, 0.8333, 0.5515], ["O", "2i", 0.3471, 0.3728, 0.6613], ["O", "2i", 0.4167, 0.1531, 0.9389]], "relaxed_in": "r²SCAN+U (U = 1 eV on V)", "starting_structure": "a calculated one from the Materials Project"}, "values": {"filled_shells": {"V 3d": {"electrons_per_atom": 3.0, "centre_eV": -3.09, "lower_mark_eV": -6.5, "upper_mark_eV": -0.3}, "O 2p": {"electrons_per_atom": 5.0, "centre_eV": -4.72, "lower_mark_eV": -6.6, "upper_mark_eV": -2.8}}, "shares_within_0.3_eV_of_the_valence_band_top_percent": {"V 3d": 79, "O 2p": 20, "the rest": 2}, "shares_within_0.3_eV_of_the_conduction_band_bottom_percent": {"V 3d": 86, "O 2p": 12, "the rest": 2}, "shares_of_the_highest_filled_state_percent": {"V 3d": 75, "O 2p": 24, "the rest": 2}, "shares_of_the_lowest_empty_state_percent": {"V 3d": 88, "O 2p": 9, "the rest": 2}, "other_spins_edge_below_the_valence_band_top_eV": 2.46, "other_spins_edge_above_the_conduction_band_bottom_eV": 0.9, "top_and_bottom_have_opposite_spins": false}, "ground_state": {"method": "r²SCAN+U", "program": "our DFT code", "energy_above_hull_meV_per_atom": 0, "magnetic_order": "ferromagnetic"}, "notes_on_the_results": {"notes": ["The remaining notes are on the crystal's structure and ground state.", "The crystal's relaxation began in space group C2/c with 16 atoms in the primitive cell, and didn't keep that symmetry.", "The electrons with a U may settle in several states, and this is the lowest that a search found in this cell."]}, "run_times": {"this_property": ["Our DFT code, r²SCAN+U single point with density of states (32 atoms, 120 k-points, 693-point k-mesh for the density of states, spin-polarised): 8.6 min on 16 vCPUs (Intel Xeon)."]}}